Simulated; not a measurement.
{"subject": "Diffusion of one Ru adatom on monolayer WS₂ under 1.5% of biaxial tension", "series": ["Adatoms on monolayer WS₂ under 1.5% of biaxial tension, in which the adatom changes", "Ru adatoms on monolayer WS₂, under strain, in which the biaxial strain changes"], "substrate": "The cell has W₁₆S₃₂ and one adatom, in 12.87 × 12.87 Å at 60°, and is 18.6 Å high. The sheet is free-standing, with no atom held, and its unstrained r²SCAN+rVV10 lattice constant is 3.170 Å. The clean slab was relaxed in each semilocal method, also from one random shake, which found nothing lower by over 0.02 eV.", "method": {"r²SCAN+rVV10": "Plane-wave PAW in the DFT code, with a cutoff of 450 eV (the middle of a smooth one), 2 × 2 k-points centred on Γ, Gaussian smearing of 0.01 eV extrapolated to zero, and a dipole correction. Spin is collinear, with a free moment. Each site and saddle is converged to 0.03 eV/Å on DFT's own forces, and each saddle's DFT curvature along its path is negative or nearly zero, unless a doubt says otherwise. Forces had an SCF tolerance of 1e-6 eV an atom, which is looser than the default. Each energy had the default, and the program's search for lower electronic states.", "rev-vdW-DF2": "Converged in the same way at its own lattice constant (+0.1%), with a cutoff of 420 eV. r²SCAN+rVV10's points didn't give its barriers, so it had a search of its own, from those paths.", "PBEsol": "Converged in the same way at its own lattice constant (-0.8%), with a cutoff of 420 eV. r²SCAN+rVV10's points didn't give its barriers, so it had a search of its own, from those paths.", "HSE06+D3(BJ)": "Single points on r²SCAN+rVV10's structures, at 420 eV, with the search for lower electronic states. D3 has its published weights, under which its coefficients can jump along a path, so the barriers are HSE06's without it. Only each route's highest saddle was repeated.", "search": "The learned potential PET-MAD-S v1.6.0, corrected to this case's 27 r²SCAN+rVV10 points, proposed the structures. From 6 unlike places it found 2 sites and traced 1 path between sites. Exchange with the surface's atoms isn't covered. Every energy here is DFT's, but which sites a saddle joins, and the stability of each point in other directions, rest on that corrected potential.", "left_out": "The energies have no zero-point or thermal part, and no spin–orbit coupling. The cell is neutral, and the surface has no defects but those named."}, "known_errors": ["Against 87 measured barriers on flat faces, mostly of metals, r²SCAN+rVV10's median error is 26% (0.08 eV), more often too high than too low, which misses our mark of 20%. Between cases that share an adatom or a substrate and differ by over 0.1 eV, it has the right order in 169 of 186 pairs, with a mean error of 47% of the mean difference. The measurements have errors too, and those of different laboratories sometimes differ severalfold. Only 9 of them aren't on metals (Ge(001), Si(001), TiO2(110), graphene), and there the median error is 31% (0.09 eV), or 26% in PBEsol.", "Against 26 measured adsorption energies of metal atoms, nearly all on metals, r²SCAN+rVV10's median error is 26% (0.53 eV; always guessing the measured median gives 15%), and it binds too strongly in 21. That misses our mark of 10%.", "A harder search from other starts, begun on another potential, was made for 10 random cases of this sort. It changed 1 of 8 barriers by over 0.03 eV (+0.03 eV), and 1 more had a value in only one of the searches. Rearranged structures are only met by chance, and it met one over 0.1 eV below the usual search's lowest in none of those cases. In one its lowest site was 0.4 eV (15%) higher.", "In 5 random cases on sheets, a wider cell changed barriers by a mean of 0.01 eV (2% of their mean size) and at most 0.02 eV, and adsorption energies by a mean of 0.03 eV (1% of their mean size) and at most 0.08 eV. In 1 case the larger cell gave no barrier."], "meanings": "An adsorption energy is from the clean slab and the free atom, and is negative where the atom binds. A barrier for hopping is the highest saddle on the lowest route that was found from the adatom's lowest site to a copy of it, less that site's energy. A structure counts as rearranged, and not as a site, if an atom of the slab has left its place, or if the adatom lies over 2 Å below where it would touch the slab from above (by covalent radii).", "energies_eV": {"barrier for hopping, in the easiest direction": {"r²SCAN+rVV10": 1.054, "rev-vdW-DF2": 1.106, "PBEsol": 1.289, "HSE06": 0.935}, "adsorption energy": {"r²SCAN+rVV10": -2.602, "rev-vdW-DF2": -2.94, "PBEsol": -3.517, "HSE06+D3(BJ)": -2.51}}, "agreement_between_methods": ["The barrier for hopping spans 0.354 eV among these 4 methods, or 32% of their mean size.", "The adsorption energy spans 1.007 eV among these 4 methods, or 35% of their mean size.", "They agree on the sign of each energy that more than one of them gives."], "rates_per_second": {"about": "At 25, 100, 250 and 400 °C, for crossing one copy of that saddle from the site that its barrier counts from, by transition-state theory with no tunnelling or recrossing. Every method takes r²SCAN+rVV10's prefactors, which treat the adatom alone, on a held slab, as a quantum harmonic oscillator. The prefactors haven't been checked against measurements, and an error of 0.1 eV in a barrier changes a rate 49-fold at 25 °C and 5.6-fold at 400 °C.", "hopping, in the easiest direction": {"prefactor": "2.9e13, 2.8e13, 2.8e13, 2.7e13 (from vibrations of 4.7, 4.7 and 5.6 THz at the site, and 1.0 and 4.4 THz across the saddle)", "r²SCAN+rVV10": "4.4e-5, 1.6e-1, 1.9e3, 3.5e5", "rev-vdW-DF2": "5.8e-6, 3.2e-2, 6.1e2, 1.4e5", "PBEsol": "4.7e-9, 1.1e-4, 1.1e1, 6.1e3", "HSE06": "4.5e-3, 6.6e0, 2.7e4, 2.7e6", "fastest_over_slowest": "9.6e5, 6.0e4, 2.6e3, 4.5e2"}}, "routes_in_r²SCAN+rVV10": {"barrier for hopping, in the easiest direction": "Routes of this height span the whole plane. On the corrected potential one of them has 1 move, of 3.2 Å, and advances by (1.6, 2.8) Å."}, "sites_and_saddles_in_r²SCAN+rVV10": {"lowest site": {"place": "the site above W", "nearest_neighbours_A": "3 S at 2.27, 1 W at 2.69", "height_over_the_clean_slab's_outermost_atom_A": 1.2, "most_displaced_atom_of_the_slab": "S, by 0.13 Å", "adatom's_Bader_charge_e": 0.38, "adatom's_Hirshfeld_moment_muB": 1.42, "cell's_moment_muB": 2.0, "highest_filled_and_lowest_empty_level_at_the_sampled_k_points_from_the_vacuum_eV": {"r²SCAN+rVV10": [-4.87, -4.15], "HSE06+D3(BJ)": [-5.04, -3.74]}, "atoms_around_the_adatom_A": "Ru 0.00 0.00 0.00; S 0.00 -1.97 -1.13; S 1.70 0.98 -1.13; S -1.70 0.98 -1.13; W 0.00 0.00 -2.69; S 3.23 -1.86 -1.20; S 0.00 3.73 -1.20; S -3.23 -1.86 -1.20"}, "saddle of the hop": {"energy_over_the_lowest_site_eV": 1.054, "place": "0.2 Å from a hexagon's centre", "nearest_neighbours_A": "2 S at 2.32, 1 S at 2.61", "height_over_the_clean_slab's_outermost_atom_A": 1.61, "most_displaced_atom_of_the_slab": "S, by 0.09 Å", "adatom's_Bader_charge_e": 0.35, "adatom's_Hirshfeld_moment_muB": 1.64, "cell's_moment_muB": 2.0, "highest_filled_and_lowest_empty_level_at_the_sampled_k_points_from_the_vacuum_eV": {"r²SCAN+rVV10": [-4.56, -3.64], "HSE06+D3(BJ)": [-4.91, -3.46]}, "adatom's_rough_share_of_the_motion_along_the_path": 0.96, "atoms_around_the_adatom_A": "Ru 0.00 0.00 0.00; S 0.20 1.64 -1.62; S -1.32 -0.99 -1.62; S 1.78 -1.03 -1.61; W -1.42 0.82 -3.23; W 1.83 0.81 -3.19; W 0.22 -1.99 -3.19; S -2.99 1.73 -1.63; S 3.42 1.72 -1.61; S 0.22 -3.82 -1.61"}, "other site 1": {"energy_over_the_lowest_site_eV": 1.059, "place": "a hexagon's centre", "nearest_neighbours_A": "1 S at 2.38, 2 S at 2.39", "height_over_the_clean_slab's_outermost_atom_A": 1.59, "most_displaced_atom_of_the_slab": "S, by 0.10 Å", "adatom's_Bader_charge_e": 0.35, "adatom's_Hirshfeld_moment_muB": 1.59, "cell's_moment_muB": 2.0, "highest_filled_and_lowest_empty_level_at_the_sampled_k_points_from_the_vacuum_eV": {"r²SCAN+rVV10": [-4.55, -3.64]}, "atoms_around_the_adatom_A": "Ru 0.00 0.00 0.00; S 1.52 -0.88 -1.61; S -1.54 -0.88 -1.61; S -0.01 1.77 -1.61; W -0.01 -1.87 -3.20; W 1.61 0.94 -3.20; W -1.63 0.94 -3.20; S -0.01 -3.69 -1.60; S 3.19 1.85 -1.60; S -3.21 1.85 -1.60"}}, "in_the_other_searches": {"rev-vdW-DF2": {"lowest site": {"place": "the site above W", "nearest_neighbours_A": "3 S at 2.26, 1 W at 2.70", "size_of_the_adatom's_moment_muB": 1.27}, "saddle of the easiest hop": {"place": "0.6 Å from a hexagon's centre", "nearest_neighbours_A": "2 S at 2.28", "size_of_the_adatom's_moment_muB": 1.61}}, "PBEsol": {"lowest site": {"place": "the site above W", "nearest_neighbours_A": "3 S at 2.24, 1 W at 2.67", "size_of_the_adatom's_moment_muB": 1.25}, "saddle of the easiest hop": {"place": "0.7 Å from a hexagon's centre", "nearest_neighbours_A": "2 S at 2.24", "size_of_the_adatom's_moment_muB": 1.57}}}, "clean_surface": {"band_edges_on_a_Γ_centred_3x3_mesh_from_the_vacuum_eV": {"r²SCAN+rVV10": [-5.85, -4.26], "HSE06+D3(BJ)": [-6.06, -4.08]}, "the_same_at_the_k_points_of_the_adatom's_runs,_which_can_miss_the_edges": {"r²SCAN+rVV10": [-5.85, -3.97], "HSE06+D3(BJ)": [-6.06, -3.77]}}, "free_atom": {"moment_muB": {"r²SCAN+rVV10": 4.0, "rev-vdW-DF2": 4.0, "PBEsol": 4.0, "HSE06+D3(BJ)": 4.0}}, "run_times": ["r²SCAN+rVV10 scan of a sheet's lattice constant in the DFT code (3 atoms): 13 s on 8 vCPUs (AMD EPYC).", "r²SCAN+rVV10 relaxation of a clean slab (48 atoms): 109 s on 16 vCPUs (AMD EPYC).", "search for sites and paths on the learned potential PET-MAD-S v1.6.0 (49 atoms): 75 s on 8 vCPUs (AMD EPYC).", "r²SCAN+rVV10 single points that steer the search in the DFT code, 4 runs (49 atoms): 12 to 27 s each on one H100.", "search for sites and paths on the learned potential PET-MAD-S v1.6.0, corrected to the DFT points so far, 8 runs (49 atoms): 139 to 334 s each on 8 vCPUs (AMD EPYC, Intel Xeon).", "r²SCAN+rVV10 points that settle a minimum, and its search for lower states, in the DFT code, 2 runs (49 atoms): 39 to 56 s each on one H100.", "r²SCAN+rVV10 points that settle a saddle, and its search for lower states, in the DFT code (49 atoms): 213 s on one H100.", "r²SCAN+rVV10 single point of a clean slab, with the search for lower states, in the DFT code (48 atoms): 109 s on 16 vCPUs (AMD EPYC).", "r²SCAN+rVV10 states of a free atom in the DFT code (1 atoms): 40 s on 8 vCPUs (AMD EPYC).", "r²SCAN+rVV10 single point of a clean slab, for its band edges, in the DFT code (48 atoms): 9 s on one H200.", "r²SCAN+rVV10 single points for the adatom's vibrations in the DFT code, 2 runs (49 atoms): 21 to 22 s each on one H100.", "rev-vdW-DF2 scan of a sheet's lattice constant in the DFT code (3 atoms): 23 s on 8 vCPUs (AMD EPYC).", "rev-vdW-DF2 relaxation of a clean slab, 2 runs (48 atoms): 16 to 61 s each on 16 vCPUs (AMD EPYC).", "rev-vdW-DF2 single point of a clean slab, with the search for lower states, in the DFT code (48 atoms): 30 s on 16 vCPUs (AMD EPYC).", "rev-vdW-DF2 states of a free atom in the DFT code (1 atoms): 24 s on 8 vCPUs (AMD EPYC).", "rev-vdW-DF2 points that settle a minimum, and its search for lower states, in the DFT code, 2 runs (49 atoms): 29 to 39 s each on one H100.", "rev-vdW-DF2 points that settle a saddle, and its search for lower states, in the DFT code (49 atoms): 58 s on one H100.", "rev-vdW-DF2 single points that steer the search in the DFT code, 2 runs (49 atoms): 14 to 21 s each on one H100.", "PBEsol scan of a sheet's lattice constant in the DFT code (3 atoms): 12 s on 8 vCPUs (AMD EPYC).", "PBEsol relaxation of a clean slab, 2 runs (48 atoms): 7 to 35 s each on 16 vCPUs (AMD EPYC).", "PBEsol single point of a clean slab, with the search for lower states, in the DFT code (48 atoms): 26 s on 16 vCPUs (AMD EPYC).", "PBEsol states of a free atom in the DFT code (1 atoms): 14 s on 8 vCPUs (AMD EPYC).", "PBEsol points that settle a minimum, and its search for lower states, in the DFT code, 2 runs (49 atoms): 25 to 27 s each on one H100.", "PBEsol points that settle a saddle, and its search for lower states, in the DFT code (49 atoms): 55 s on one H100.", "PBEsol single points that steer the search in the DFT code (49 atoms): 16 s on one H100.", "HSE06+D3(BJ) single point of a clean slab, with the search for lower states, in the DFT code (48 atoms): 28 s on one H200.", "HSE06+D3(BJ) states of a free atom in the DFT code (1 atoms): 29 s on 8 vCPUs (AMD EPYC).", "HSE06+D3(BJ) single point of a clean slab, for its band edges, in the DFT code (48 atoms): 9 s on one H200.", "HSE06+D3(BJ) single points, with the search for lower states, in the DFT code (49 atoms): 47 s on one H100."]}